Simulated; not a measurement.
{"formula": "Fr2UTe3O12", "space_group": "R-3m", "property": "band gap", "method": {"name": "HSE06, without phonons or spin–orbit coupling", "program": "dft", "known_error": "In our tests HSE06 left no gap in two magnets that are measured to have one of about 1 eV or more."}, "notes": ["The calculation keeps the crystal's symmetry, so it could miss a gap that needs orbitals or charges to order, or atoms to pair.", "The remaining notes are on the crystal's structure and ground state.", "Nearly all the compounds of Fr from which the hull is built are copies of like elements' compounds, so a missing competing phase is likelier than usual.", "A partly filled 5f shell has several states in r²SCAN, and a calculation can end in one that is up to 0.1 eV per atom above the lowest, with another gap and another ranking of the magnetic orders.", "The ground state's moments on uranium are the spins alone, without the orbital moments that spin–orbit coupling brings. The real moments on uranium, and their order, may be quite different, or they may vanish.", "r²SCAN can give a metal moments that are too large, or that the real one lacks, and can choose the wrong order."], "caution": "The crystal's structure or ground state is in some doubt; see the notes after the results.", "values": {"band_gap_eV": 0.0}, "structure": {"cell": {"a": 7.379, "c": 19.05}, "sites": [["Fr", "6c", 0, 0, 0.3789], ["U", "3a", 0, 0, 0], ["Te", "9d", 0.5, 0, 0.5], ["O", "18h", 0.1291, 0.8709, 0.1843], ["O", "18h", 0.1349, 0.8651, 0.9327]], "relaxed_in": "r²SCAN", "starting_structure": "a guess, made by putting other elements into another crystal's structure, with its cell estimated from like compounds, by learned potentials and a fit to DFT's volumes"}, "ground_state": {"method": "r²SCAN", "program": "dft", "energy_above_hull_meV_per_atom": 0, "band_gap_eV": 0.0, "band_gap_with_spin_orbit_eV": 0.0, "magnetic_order": "antiferromagnetic", "kind_of_order_is_decided_in_this_method": false}, "notes_on_the_results": {"notes": ["The remaining notes are on the crystal's structure and ground state.", "The magnetic order is undecided, since the lowest states are too close to rank with confidence.", "The ground state's Fermi level lies about 0.7 eV above a gap of about 1.7 eV, with 4 electrons between them for every 36 atoms. r²SCAN puts the filled 5f levels of uranium too high and the empty ones too low, which can close a gap. Such salts are usually insulators, so the real crystal may well have a gap."]}, "run_times": {"this_property": ["HSE06 single point with band energies, 2 runs (36 atoms, 9 k-points, bands at 3 k-points, spin-polarised): 6.7 to 9.9 min each on 32 vCPUs.", "PBEsol+U single point, 3 runs (36 atoms, 4 k-points, spin-polarised): 18 to 23 s each on 4 vCPUs (AMD EPYC), summing to 60 s.", "PBEsol+U search for the lowest filling of the orbitals (36 atoms, 4 k-points, spin-polarised, light settings): 18 s on 4 vCPUs (AMD EPYC).", "Together these used 8.9 vCPU-hours."]}}